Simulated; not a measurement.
{"formula": "Sr3Cu2Sn4", "space_group": "C2/m", "property": "relaxed structure and formation energy", "method": {"name": "r²SCAN", "program": "dft", "known_error": "On alloys and other crystals with few anions or none in our tests, it missed measured formation enthalpies by 0.05 eV per atom and volumes by 1.5% on average. Its competing phases and elements may have used any of our builds. Put on one zero, their energies agreed within 0.13 meV per atom in nine of ten, but about one magnetic run in fifty ended in another state."}, "notes": ["A learned potential took the relaxation's first steps, and DFT finished it. No distortion of lower symmetry was looked for, except any that an order of spins or orbitals brings, so the crystal may be unstable against one.", "The values with spin–orbit coupling rest on a further run, with no atom moved. All the others leave it out.", "The hull is built from a list of measured and predicted phases of these elements, in the same method. Most of those were relaxed by a learned potential and then loosely by DFT, which in a few left the potential's cell as it was.", "In our tests the cohesive energies of 22 transition metals missed by 0.4 eV per atom on average, and a compound carries its elements' errors in proportion.", "The states at the Fermi level are averaged over about 0.1 eV.", "A label such as Sr1 counts that element's sites, in the structure's order.", "The formation energy is relative to fcc Sr (ferromagnetic in r²SCAN, unlike the real metal; the moments lower that metal by about 8 meV per Sr atom), fcc Cu and grey Sn.", "Our list of phases has no other structure of this formula, so none was compared.", "r²SCAN puts grey tin, the reference for Sn, about 0.1 eV per atom too far below white tin, the metal (against the real difference in Mehl et al., arXiv:2010.07168). So a metal's formation energy can be about 0.1 eV too high for each Sn atom, as our fit to measured intermetallics also finds, with a wide scatter. That changes its energy above the hull only where elemental Sn is a competing phase."], "structure": {"cell": {"a": 12.432, "b": 4.548, "c": 9.276, "beta": 98.25}, "sites": [["Sr", "2a", 0, 0, 0], ["Sr", "4i", 0.3387, 0, 0.3409], ["Cu", "4i", 0.3936, 0, 0.7162], ["Sn", "4i", 0.0601, 0, 0.3792], ["Sn", "4i", 0.2823, 0, 0.9243]], "relaxed_in": "r²SCAN", "before_relaxation": {"source": "a calculated one from the Alexandria database", "space_group": "C2/m", "cell": {"a": 12.444, "b": 4.613, "c": 9.318, "beta": 98.54}, "sites": [["Sr", "2a", 0, 0, 0], ["Sr", "4i", 0.3394, 0, 0.3414], ["Cu", "4i", 0.3955, 0, 0.7159], ["Sn", "4i", 0.0607, 0, 0.3786], ["Sn", "4i", 0.2803, 0, 0.9222]]}}, "values": {"formation_energy_eV_per_atom": -0.54, "energy_above_hull_meV_per_atom": 21, "cohesive_energy_eV_per_atom": 3.45, "band_gap_eV": 0.0, "states_at_fermi_level_per_eV_per_atom": 0.46, "unenhanced_sommerfeld_coefficient_mJ_per_K2_per_mol_of_atoms": 1.09, "density_g_per_cm3": 5.53, "volume_Å3_per_atom": 28.83, "magnetic_order": "none", "formation_energy_with_spin_orbit_eV_per_atom": -0.542, "band_gap_with_spin_orbit_eV": 0.0, "states_at_fermi_level_with_spin_orbit_per_eV_per_atom": 0.47, "dimensions_of_bonding": 3, "is_polar": false, "nearest_neighbours_Å": {"Cu–Sn": 2.53, "Sr–Cu": 3.44, "Sr–Sn": 3.49}, "neighbours": {"Sr1": "8 Sn (2 at 3.49, 4 at 3.53 and 2 at 3.68 Å) and 4 Cu at 3.58 Å", "Sr2": "4 Cu (1 at 3.44, 1 at 3.45 and 2 at 3.65 Å) and 8 Sn at 3.52 to 3.83 Å", "Cu": "3 Sn (1 at 2.53 and 2 at 2.54 Å) and 6 Sr at 3.44 to 3.65 Å", "Sn1": "2 Cu at 2.54 Å (127° apart), 1 Sn at 2.87 Å and 6 Sr at 3.49 to 3.55 Å", "Sn2": "1 Cu at 2.53 Å, 2 Sn at 2.85 Å and 6 Sr at 3.52 to 3.83 Å"}, "lowest_mixture_of_other_formulas": [{"formula": "SrCu2Sn2", "space_group": "C2/m", "share_of_atoms": 0.556, "formation_energy_eV_per_atom": -0.374, "structure_is_from": "the Materials Project"}, {"formula": "SrSn", "space_group": "Cmcm", "share_of_atoms": 0.444, "formation_energy_eV_per_atom": -0.795, "structure_is_from": "the Materials Project"}], "energy_above_that_mixture_meV_per_atom": 21}, "notes_on_the_results": {"notes": ["The relaxed crystal is itself among the listed phases, one from Alexandria.", "No moments survive from a start with parallel spins."]}, "run_times": {"relaxation_and_ground_state": ["The learned potential PET-MAD, first guess at the structure, which DFT may not use (9 atoms): 16 s on 4 vCPUs (AMD EPYC).", "r²SCAN single point, 2 runs (9 atoms): 14 s (128 k-points, light settings) and 18 s (50 k-points, spin-polarised) on 4 vCPUs (AMD EPYC).", "r²SCAN single point, 2 runs (9 atoms): 8 s (128 k-points, spin-polarised, light settings) and 12 s (384 k-points) on 16 vCPUs (AMD EPYC).", "r²SCAN relaxation, 2 runs (9 atoms): 16 s (162 k-points, 5 steps) and 19 s (384 k-points, 4 steps) on 16 vCPUs (AMD EPYC).", "r²SCAN single point with band energies (9 atoms, 200 k-points, bands at 252 k-points): 19 s on 16 vCPUs (AMD EPYC).", "r²SCAN single point with density of states (9 atoms, 80 k-points, 640-point k-mesh for the density of states): 13 s on 16 vCPUs (AMD EPYC).", "r²SCAN+SOC single point with density of states (9 atoms, 80 k-points, 640-point k-mesh for the density of states): 35 s on 16 vCPUs (AMD EPYC).", "Together these used 36 vCPU-minutes."]}}